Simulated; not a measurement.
{"material": "amorphous Si₅₈Mg₂₁P₂₁ oxide", "family": "silicate glasses and oxynitrides", "design": {"base": "Si", "second": "P", "second_percent": 21, "third": "Mg", "third_percent": 21, "fourth": null, "fourth_percent": 0, "nitrogen": 0}, "nominal_atomic_percent": {"Mg": 7.25, "O": 65.46, "P": 7.25, "Si": 20.03}, "method": "One cell of this glass, which learned potentials quenched from the melt and DFT then relaxed. One cell's values scatter about the glass's. Springs kept the hot anions from pairing. So fast a quench leaves more disorder than a real glass has, and the composition may really crystallise or unmix. VASP then calculated the cells in r²SCAN+rVV10 at one k-point, without spin. A cell counts as relaxed if no force is over 0.15 eV/Å. A learned potential proposes how the ions follow a strain or a field, and directions in which it slides are pinned. That can leave one cell's modulus a fifth too high. The moduli are Voigt's averages, an upper bound. Neighbours are counted within 1.32 times the cation's usual distance to its three nearest anions, and their means are over the cations. The mean bond length averages each kind of bond's median. The formation energy is from the elements' crystals and molecules, whose runs had their own cutoff and k-meshes, with no correction. The electrons' responses are plain r²SCAN's. The spectrum is of independent electrons on a finer mesh, with the empty bands raised by HSE06's shift. Tauc's line is fitted where α is 30,000 to 200,000 per cm, and no gap is given where it ends well below the cells' lowest transitions. The index is at 633 nm, from ε∞ in a finite field, with that spectrum's dispersion.", "check_against_measurements": {"summary": "Against measurements on dense films and bulk glasses of oxides and oxynitrides, this method's mean error, and its root-mean-square error in a change, were: density 1% low and 5% (45 cases); Young's modulus 18% low and 21% (29 cases); index 1% high and 3% (34 cases); dielectric constant κ 3% low and 37% (76 cases); Tauc gap 13% low and 23% (31 cases, and 1 with no value). Over amorphous materials of all sorts, they were 1% high and 2% for 50 bond lengths, and 1% high and 13% for 53 coordination numbers. No formation energy or thermal conductivity was compared.", "properties": {"density": {"bar": "met", "least_change_taken_as_resolved": "12%"}, "Young's modulus": {"bar": "missed, with an error in a change of 21% (23% among films), against a bar of 11% and 64% for predicting no change", "least_change_taken_as_resolved": "26%"}, "refractive index": {"bar": "missed, with an error in a change of 4.1% among films, against a bar of 3.5% and 19% for predicting no change", "least_change_taken_as_resolved": "7%"}, "dielectric constant κ": {"bar": "missed, with an error in a change of 37% (45% among films), against a bar of 15% and 90% for predicting no change", "least_change_taken_as_resolved": "57%"}, "Tauc gap": {"bar": "missed, with an error in a change of 23%, against a bar of 9% and 39% for predicting no change", "least_change_taken_as_resolved": "26%"}, "mean bond length": {"bar": "missed, with an error in a change of 2.7% among films, against a bar of 2% and 22% for predicting no change", "least_change_taken_as_resolved": "4%"}, "mean coordination number": {"bar": "missed, with an error in a change of 13% (15% among films), against a bar of 10% and 69% for predicting no change", "least_change_taken_as_resolved": "17%"}}}, "atoms_in_the_cell": {"Mg": 7, "O": 67, "P": 8, "Si": 20}, "density_g_per_cm3": 2.439, "youngs_modulus_gpa": 59.054, "mean_coordination": 4.171, "mean_bond_length_angstrom": 1.696, "formation_energy_ev_per_atom": -2.803, "static_dielectric_constant": 4.847, "refractive_index": 1.502, "tauc_gap_ev": 7.084, "bulk_modulus_gpa": 44.493, "shear_modulus_gpa": 23.09, "electronic_dielectric_constant": 2.23, "hse06_gap_between_levels_at_gamma_ev": 6.205, "failures": [], "structure_from_the_learned_potential": {"cubic_cell_side_angstrom": 11.153, "positions_angstrom": {"Mg": [[4.942, 4.75, 10.28], [3.097, 1.258, 5.749], [7.694, 3.632, 1.507], [10.696, 2.513, 0.912], [2.964, 1.661, 9.232], [2.916, 2.777, 0.919], [9.808, 1.927, 5.996]], "O": [[8.922, 5.58, 4.304], [10.483, 0.837, 1.859], [9.592, 3.379, 8.431], [1.315, 2.823, 2.105], [1.931, 9.95, 10.284], [9.524, 1.504, 4.141], [8.851, 5.602, 1.189], [9.542, 3.594, 2.336], [2.523, 1.111, 0.014], [6.493, 9.413, 0.509], [9.943, 4.187, 5.988], [2.131, 10.782, 5.475], [5.956, 0.1, 2.249], [2.733, 4.894, 6.041], [4.099, 10.274, 0.643], [0.11, 10.821, 3.938], [4.596, 3.716, 4.854], [4.503, 0.265, 4.251], [2.132, 2.205, 4.418], [7.136, 2.543, 9.194], [3.744, 7.32, 7.307], [9.794, 8.213, 4.072], [10.517, 8.917, 1.645], [6.805, 4.616, 2.884], [1.755, 10.18, 1.718], [1.496, 7.842, 0.604], [8.99, 2.732, 11.036], [0.652, 7.999, 9.169], [3.085, 4.721, 11.145], [1.541, 3.119, 10.054], [4.453, 10.058, 6.506], [5.137, 8.908, 8.698], [10.393, 5.937, 8.002], [6.041, 0.781, 10.886], [8.937, 10.482, 3.075], [3.235, 7.696, 9.801], [5.772, 1.838, 6.263], [6.234, 2.019, 3.743], [10.822, 5.707, 2.846], [9.748, 6.936, 10.301], [4.523, 2.718, 9.772], [2.923, 4.703, 8.668], [8.011, 8.189, 2.206], [11.054, 0.404, 6.344], [4.151, 1.882, 2.286], [0.387, 9.077, 5.715], [1.027, 5.644, 9.9], [7.127, 4.044, 5.4], [8.077, 4.925, 9.855], [7.152, 7.006, 0.002], [6.166, 3.493, 0.284], [0.159, 6.407, 5.209], [4.079, 6.348, 4.156], [2.559, 4.47, 3.418], [2.927, 2.423, 7.305], [0.799, 3.869, 7.49], [5.559, 7.413, 2.152], [3.807, 11.097, 8.651], [6.723, 10.681, 5.454], [1.195, 8.123, 3.343], [0.306, 3.799, 4.26], [5.133, 8.791, 4.273], [6.235, 11.006, 7.974], [5.212, 6.395, 9.239], [11.044, 4.519, 0.609], [6.608, 6.623, 4.567], [8.311, 1.222, 6.864]], "P": [[5.157, 1.133, 3.071], [4.861, 10.28, 8.01], [10.158, 4.873, 1.754], [4.296, 7.437, 8.655], [0.649, 10.616, 5.456], [2.078, 4.527, 10.001], [1.552, 3.258, 3.538], [10.034, 0.452, 3.226]], "Si": [[6.899, 0.665, 6.663], [5.988, 2.972, 5.111], [0.97, 8.757, 1.858], [10.439, 4.399, 7.497], [5.973, 2.314, 10.327], [2.385, 3.929, 7.282], [8.497, 3.328, 9.644], [1.819, 8.355, 10.237], [0.141, 7.898, 4.58], [9.315, 8.926, 2.726], [10.991, 6.626, 9.322], [6.761, 7.99, 1.224], [3.541, 4.924, 4.65], [5.62, 10.731, 0.696], [7.381, 5.213, 4.22], [10.459, 5.136, 4.559], [5.363, 7.255, 3.774], [5.263, 10.135, 5.08], [2.555, 10.739, 0.414], [8.463, 6.131, 10.835]]}}, "structure_relaxed_by_dft": {"cubic_cell_side_angstrom": 11.179, "positions_angstrom": {"Mg": [[4.934, 4.76, 10.291], [3.077, 1.255, 5.772], [7.716, 3.63, 1.5], [10.725, 2.512, 0.915], [2.972, 1.666, 9.259], [2.935, 2.78, 0.949], [9.822, 1.921, 6.005]], "O": [[8.951, 5.579, 4.312], [10.515, 0.847, 1.877], [9.616, 3.398, 8.457], [1.328, 2.838, 2.124], [1.932, 9.983, 10.313], [9.542, 1.497, 4.151], [8.888, 5.613, 1.197], [9.565, 3.593, 2.333], [2.533, 1.126, 0.027], [6.5, 9.438, 0.51], [9.972, 4.189, 6.001], [2.118, 10.814, 5.484], [5.96, 0.109, 2.253], [2.749, 4.904, 6.066], [4.106, 10.308, 0.64], [0.104, 10.839, 3.944], [4.614, 3.742, 4.856], [4.51, 0.266, 4.257], [2.148, 2.22, 4.435], [7.157, 2.552, 9.218], [3.768, 7.327, 7.325], [9.826, 8.226, 4.072], [10.55, 8.933, 1.649], [6.834, 4.62, 2.875], [1.764, 10.2, 1.723], [1.505, 7.863, 0.6], [9.014, 2.735, 11.065], [0.655, 8.013, 9.19], [3.082, 4.704, 11.17], [1.529, 3.121, 10.066], [4.456, 10.095, 6.52], [5.13, 8.941, 8.709], [10.428, 5.946, 8.024], [6.049, 0.788, 10.91], [8.969, 10.505, 3.072], [3.231, 7.731, 9.806], [5.784, 1.854, 6.277], [6.232, 2.021, 3.758], [10.85, 5.694, 2.851], [9.787, 6.935, 10.334], [4.538, 2.727, 9.775], [2.92, 4.706, 8.697], [8.031, 8.22, 2.207], [11.055, 0.386, 6.345], [4.161, 1.885, 2.3], [0.388, 9.098, 5.716], [1.036, 5.649, 9.929], [7.149, 4.052, 5.396], [8.103, 4.933, 9.894], [7.184, 7.026, 0.01], [6.176, 3.5, 0.282], [0.168, 6.413, 5.212], [4.095, 6.37, 4.169], [2.56, 4.487, 3.444], [2.924, 2.424, 7.327], [0.799, 3.882, 7.5], [5.576, 7.438, 2.155], [3.812, 11.132, 8.667], [6.727, 10.716, 5.47], [1.201, 8.135, 3.346], [0.311, 3.796, 4.273], [5.158, 8.816, 4.285], [6.233, 11.038, 7.985], [5.209, 6.432, 9.286], [11.068, 4.523, 0.612], [6.632, 6.632, 4.561], [8.324, 1.23, 6.89]], "P": [[5.162, 1.134, 3.082], [4.861, 10.313, 8.025], [10.182, 4.87, 1.758], [4.301, 7.464, 8.677], [0.64, 10.635, 5.46], [2.073, 4.522, 10.026], [1.563, 3.27, 3.557], [10.06, 0.451, 3.235]], "Si": [[6.909, 0.675, 6.679], [5.999, 2.987, 5.12], [0.982, 8.774, 1.86], [10.464, 4.409, 7.512], [5.985, 2.323, 10.345], [2.388, 3.937, 7.303], [8.52, 3.335, 9.67], [1.819, 8.386, 10.258], [0.148, 7.91, 4.588], [9.343, 8.945, 2.727], [11.026, 6.633, 9.348], [6.781, 8.015, 1.226], [3.551, 4.949, 4.669], [5.631, 10.762, 0.695], [7.407, 5.22, 4.216], [10.49, 5.137, 4.564], [5.382, 7.276, 3.78], [5.268, 10.162, 5.093], [2.559, 10.772, 0.419], [8.492, 6.144, 10.871]]}}, "run_times": ["melt and quench on the learned potential PET-MAD-S 1.6 (with VASP's single points, to correct its pressure), 6 runs (97 to 102 atoms): 3,593 to 5,179 s each on 4 vCPUs (AMD EPYC, Intel Xeon).", "r²SCAN+rVV10 relaxation in VASP, 6 runs (97 to 102 atoms): 226 to 1,052 s each on 16 vCPUs (AMD EPYC, Intel Xeon).", "r²SCAN response to a field in VASP, 4 runs (97 to 102 atoms): 725 to 3,517 s each on 16 vCPUs (AMD EPYC, Intel Xeon).", "r²SCAN response to a field in VASP (again, by damped steps, as the Born charges had missed their sum rule) (102 atoms): 2,320 s on 16 vCPUs (AMD EPYC).", "r²SCAN+rVV10 force constants in VASP, 4 runs (97 to 102 atoms): 515 to 701 s each on 16 vCPUs (AMD EPYC).", "r²SCAN+rVV10 elastic constants in VASP, 6 runs (97 to 102 atoms): 815 to 1,233 s each on 16 vCPUs (AMD EPYC, Intel Xeon).", "HSE06 levels in VASP, 4 runs (97 to 102 atoms): 97 to 170 s each on 16 vCPUs (AMD EPYC, Intel Xeon).", "r²SCAN optical spectrum in VASP, 4 runs (97 to 102 atoms): 367 to 594 s each on 16 vCPUs (AMD EPYC)."]}